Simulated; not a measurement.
{"formula": "Y3CuGa2Al3", "space_group": "P-62m", "property": "relaxed structure and formation energy", "method": {"name": "r²SCAN", "program": "dft", "known_error": "On alloys and other crystals with few anions or none in our tests, it missed measured formation enthalpies by 0.05 eV per atom and volumes by 1.5% on average. Its competing phases and elements may have used any of our builds. Put on one zero, their energies agreed within 0.13 meV per atom in nine of ten, but about one magnetic run in fifty ended in another state."}, "notes": ["A learned potential took the relaxation's first steps, and DFT finished it. No distortion of lower symmetry was looked for, except any that an order of spins or orbitals brings, so the crystal may be unstable against one.", "The hull is built from a list of measured and predicted phases of these elements, in the same method. Most of those were relaxed by a learned potential and then loosely by DFT, which in a few left the potential's cell as it was.", "In our tests the cohesive energies of 22 transition metals missed by 0.4 eV per atom on average, and a compound carries its elements' errors in proportion.", "The states at the Fermi level are averaged over about 0.1 eV.", "The formation energy is relative to hcp Y (ferromagnetic in r²SCAN, unlike the real metal; the moments lower that metal by about 40 meV per Y atom), fcc Cu, α-Ga and fcc Al.", "Our list of phases has no other structure of this formula, so none was compared."], "structure": {"cell": {"a": 6.952, "c": 4.249}, "sites": [["Y", "3f", 0.4105, 0, 0], ["Cu", "1a", 0, 0, 0], ["Ga", "2d", "1/3", "2/3", 0.5], ["Al", "3g", 0.7658, 0, 0.5]], "relaxed_in": "r²SCAN", "before_relaxation": {"source": "a guess, made by putting other elements into another crystal's structure, and relaxing or resizing it with learned potentials", "space_group": "P-62m", "cell": {"a": 6.931, "c": 4.281}, "sites": [["Y", "3f", 0.41, 0, 0], ["Cu", "1a", 0, 0, 0], ["Ga", "2d", "1/3", "2/3", 0.5], ["Al", "3g", 0.7657, 0, 0.5]]}}, "values": {"formation_energy_eV_per_atom": -0.665, "energy_above_hull_meV_per_atom": 0, "cohesive_energy_eV_per_atom": 4.3, "band_gap_eV": 0.0, "states_at_fermi_level_per_eV_per_atom": 0.47, "unenhanced_sommerfeld_coefficient_mJ_per_K2_per_mol_of_atoms": 1.11, "density_g_per_cm3": 5.14, "volume_Å3_per_atom": 19.76, "magnetic_order": "none", "dimensions_of_bonding": 3, "is_polar": false, "nearest_neighbours_Å": {"Cu–Al": 2.68, "Ga–Al": 2.73, "Y–Cu": 2.85}, "neighbours": {"Y": "1 Cu at 2.85 Å, 4 Ga at 2.99 Å, 6 Al (2 at 3.26 and 4 at 3.27 Å) and 4 Y at 3.64 Å", "Cu": "6 Al at 2.68 Å and 3 Y at 2.85 Å", "Ga": "3 Al at 2.73 Å and 6 Y at 2.99 Å", "Al": "2 Cu at 2.68 Å, 2 Ga at 2.73 Å, 2 Al at 2.82 Å and 6 Y (2 at 3.26 and 4 at 3.27 Å)"}, "lowest_mixture_of_other_formulas": [{"formula": "Y3Cu2Al7", "space_group": "R-3m", "share_of_atoms": 0.533, "formation_energy_eV_per_atom": -0.539, "structure_is_from": "the Materials Project"}, {"formula": "YGa", "space_group": "Cmcm", "share_of_atoms": 0.32, "formation_energy_eV_per_atom": -0.764, "structure_is_from": "the Materials Project"}, {"formula": "YGa2", "space_group": "P6/mmm", "share_of_atoms": 0.093, "formation_energy_eV_per_atom": -0.773, "structure_is_from": "the Materials Project"}, {"formula": "Y2Cu5Al5", "space_group": "Pmmm", "share_of_atoms": 0.053, "formation_energy_eV_per_atom": -0.481, "structure_is_from": "Alexandria"}], "energy_above_that_mixture_meV_per_atom": -34}, "notes_on_the_results": {"notes": ["The relaxed crystal is itself among the listed phases, one built by analogy with a form of Y₃CuAl₃Ge₂.", "No lower state came from starting with parallel spins."]}, "run_times": {"relaxation_and_ground_state": ["The learned potential PET-MAD, first guess at the structure, which DFT may not use (9 atoms): 11 s on 4 vCPUs (AMD EPYC).", "r²SCAN single point, 5 runs (9 atoms): from 8 s (200 k-points, light settings) to 16 s (588 k-points) on 4 vCPUs (AMD EPYC), summing to 69 s.", "r²SCAN relaxation (9 atoms, 243 k-points, 5 steps): 21 s on 4 vCPUs (AMD EPYC).", "r²SCAN relaxation (9 atoms, 588 k-points, 4 steps): 11 s on 16 vCPUs (AMD EPYC).", "r²SCAN single point with band energies (9 atoms, 324 k-points, bands at 134 k-points): 10 s on 16 vCPUs (AMD EPYC).", "Together these used 12 vCPU-minutes."]}}